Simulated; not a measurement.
{"formula": "Cu6GeWS8", "space_group": "P6_3mc", "property": "band gap", "method": {"name": "HSE06, without phonons or spin–orbit coupling, but for the values that name the coupling", "program": "dft", "known_error": "In our tests on nine compounds of Cu with an early transition metal, HSE06 was usually too wide, by 0.3 eV on average, and in two such oxides of Ag it was within 0.25."}, "notes": ["Whether the gap is direct is left open, since the calculated cell is nearly 4 copies of a smaller one, whose bands it folds together.", "The change that spin–orbit coupling makes to the gap is from HSE06 made self-consistent with it."], "values": {"band_gap_eV": 2.08, "gap_type": null, "least_direct_gap_eV": null, "band_gap_with_spin_orbit_eV": 2.04}, "structure": {"cell": {"a": 7.516, "c": 12.354}, "sites": [["Cu", "6c", 0.1615, 0.8385, 0], ["Cu", "6c", 0.4968, 0.5032, 0.2487], ["Ge", "2a", 0, 0, 0.2471], ["W", "2b", "1/3", "2/3", 0.8762], ["S", "2a", 0, 0, 0.429], ["S", "2b", "1/3", "2/3", 0.6938], ["S", "6c", 0.164, 0.836, 0.1851], ["S", "6c", 0.4969, 0.5031, 0.9363]], "relaxed_in": "r²SCAN", "starting_structure": "a measured one from the Crystallography Open Database"}, "ground_state": {"method": "r²SCAN", "program": "dft", "energy_above_hull_meV_per_atom": 0, "band_gap_eV": 1.19, "band_gap_with_spin_orbit_eV": 1.15, "magnetic_order": "none"}, "run_times": {"this_property": ["HSE06 single point with band energies (32 atoms, 48 k-points, bands at 5 k-points): 2.6 min on 32 vCPUs (AMD EPYC).", "HSE06 single point (32 atoms, 18 k-points): 64 s on 16 vCPUs (AMD EPYC).", "HSE06+SOC single point (32 atoms, 18 k-points): 4.5 min on 32 vCPUs (AMD EPYC).", "Together these used 4.1 vCPU-hours."]}}